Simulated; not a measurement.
{"title": "A matched pair for the selective deposition of Ni: NiCp₂, with SiMe₃(NMe₂) as the inhibitor, on H-terminated Si and on SiO₂", "precursor": "NiCp₂ [bis(cyclopentadienyl)nickel]", "inhibitor": "SiMe₃(NMe₂) [(dimethylamino)trimethylsilane]", "co-reactant": "H₂ [hydrogen]", "series": ["Selective deposition: NiCp₂ [bis(cyclopentadienyl)nickel], after SiMe₃(NMe₂) [(dimethylamino)trimethylsilane], on two surfaces. The first is each member in turn, and the second is amorphous SiO₂ with 4.1 OH per nm²", "Selective deposition: each precursor, after SiMe₃(NMe₂) [(dimethylamino)trimethylsilane], on two surfaces. The first is Si(100)-(2×1), with one H on each dimer atom, and the second is amorphous SiO₂ with 4.1 OH per nm²"], "method": "Plane-wave PAW DFT, on periodic slabs. Learned potentials quenched any glass and proposed the poses and paths, and r²SCAN+rVV10 refined the lowest, so it gives the structures, bond lengths and charges. The other functionals' energies are single points on those structures, with hybrids only where the slab has a gap. A lower pose or path may exist, and only a few sorts of first reaction were searched. On a layer those were up to three sorts at what is left of the surface, and one attack on the inhibitor.", "known_errors": "Such calculations failed our test of whether they predict a measured selectivity. A kinetic rule, which we fixed beforehand, turned their energies into a call of growth on one surface, on the other, or with no selectivity. It was right for 22 of 50 published cases (44%), where always saying “no selectivity” is right for 25. Of the 25 selective cases it got 6 and had 3 backwards, and it called 9 of the other 25 selective. Where all the functionals agreed it was right for 19 of 38. On 24 further cases it got 11, as does that same guess. This tests the slabs, the energies and that rule together, and says nothing of any one energy's accuracy. The simpler comparisons of rates that are given here weren't tested themselves, and neither they nor the methods' agreement should be read as a forecast of whether or where a film grows. Each surface is one small, ideal patch, which is taken to stay as it is. A rate is that of the most reactive site that was found, however scarce, so a face with few such sites can seem as reactive as one with many. Steps, grain boundaries, dirt, later reactions, the precursor's decomposition in the gas and the growth of nuclei are left out, so a ratio of first steps' rates isn't a film's selectivity. This method's transition states missed our check against measurements: r²SCAN+rVV10 put 18 of 19, mostly of small molecules on silicon and metals, lower against the gas than experiments do, and was off by 0.38 eV on average (76% of their mean size, or 3.7 decades in a rate at 250 °C), and rev-vdW-DF2 by 0.30 eV (59%). A second check judged r²SCAN+rVV10's mean errors by pass marks that we fixed beforehand. Its measurements are mostly of small molecules, and its desorptions mostly of weakly bound ones, near 200 K. The 55 free-energy barriers to desorption from metals were 22% off, mostly too high, which passes, but is no better than guessing one value for all (rev-vdW-DF2 was 30% off, mostly too low, and misses). Without Au and Ag r²SCAN+rVV10's error is 32%, which would miss. The 31 on bare oxides and graphite were 18% off, which passes (rev-vdW-DF2 was 29% off, and misses). The 20 prefactors of desorption were 1.5 decades off, mostly too high, which only just passes, but is no better than guessing one value for all. The 16 free-energy barriers to a first reaction on metals were 26% off, mostly too low, which misses (rev-vdW-DF2 was 26% off, mostly too low, and misses). The 14 free-energy barriers to a layer's decomposition on metals were 51% off, mostly too high, which misses, and is no better than guessing one value for all (rev-vdW-DF2 was 50% off, and misses). The worst was four times too high, in a perfect layer that left its fragments no free site, and 3 more layers gave no value. The 10 chances that a precursor reacts at a collision were 4.2 decades off, too high in 8, which misses, and is no better than guessing one value for all (rev-vdW-DF2 was 4.0 decades off, too high in 8, and misses). About half of those references are our estimates from the dose that saturates a face, whereas the calculation is for its best site. The 12 chances that H₂ or CH₄ reacts at a collision with a metal were 1.6 decades off, too high in 12, which passes (rev-vdW-DF2 was 1.0 decades off, too high in 10, and passes). The 43 full layers' densities were 27% off, which misses. On metals the outcome was right for 42 of 43 molecules that react on heating, and 18 of 27 that leave whole, which misses. Another 5 of its slowest cases hadn't ended. No rate was checked for a precursor of Mo, Ru or Hf, on a native oxide, or for any precursor on a layer. Our H-terminated Si(100) is taken to keep all its H, but a dimer's loss of H₂ costs only 2.2 eV on average in r²SCAN+rVV10. So a hot face has some bare dimers, whose reactions are left out, and can outweigh those that are given. The SiO₂ slab isn't in its lowest form. The values here count from the slab as it was prepared, unless they say otherwise.", "definitions": "Energies are electronic ones, in eV, with no zero-point term. A binding energy, a top and a reaction energy count from the surface and the molecule apart, and are negative where they lie lower. A reaction's top is its highest saddle, or what stands in for one, and its products may lie higher still. Its barrier is that top above the whole molecule's bound state, as it's given. No barrier was searched between that state and the gas or a path's start, so the desorption barrier is taken as the binding's size. A reaction's values are those of the site where its path was followed, and its product may lie lower at another. A table of the fastest reaction's rates takes each method's own fastest at each temperature. But on a layer each reaction's way in from the gas was followed too, and gives the top where it's the harder step. A layer's loss counts from the intact layer, with any co-reactant apart. It's that of one of the better-held molecules, so a weaker one may go sooner, and the last ones later. A method that has no value for it is given r²SCAN+rVV10's in the fates. Those and the uptakes are a freshly dosed layer's, before any co-reactant. A star marks what is bound to the surface, and ·H a molecule or ligand that has taken up a hydrogen.", "rates": {"about": "Rates are by transition-state theory, from each named method's energies on r²SCAN+rVV10's structures, with a value for each temperature. The spread is the range of the methods' logarithms. rev-vdW-DF2 and optB88-vdW are close kin, so their agreement shows little. Gases are ideal, with their translation, rigid rotation, symmetry number and spin. Calculated vibrations are r²SCAN+rVV10's harmonic ones, of the whole molecule and of the surface's light atoms that it engages. A small imaginary one counts as real, and any under 50 cm⁻¹ is raised to that. Estimated vibrations come from a rule of ours, which turns a gas's rigid motions into soft vibrations and is fitted to calculated ones, so their prefactors are only typical ones. On 919 calculated states, most of them outside that fit, it misses the free energy's thermal part by 12% on average (about 13-fold in a rate at 280 °C), and by far more with bulky ligands, so it's shifted to match a like calculated state where there is one. For a bulky precursor that is bonded or reacting on an insulator's layer, that shift instead comes from fits of ours to how tightly its structure is held, made on about 4,000 calculated states. With each face left out in turn, they miss those states' thermal part by 5% on average (about threefold in a rate at 250 °C). They're less sure in the most crowded states, and at a top that is no saddle. Every site is taken to cover 0.2 nm², to match the calculated one, to ignore its neighbours and to trap each molecule that strikes it while it's empty. Desorption follows from that by detailed balance. “At once” marks a constant over kT/h, about 10¹³ s⁻¹, where this theory fails and no spread is given. A reaction's rate is how fast an unreacted site is converted for good, if that were its only reaction. A product can fall back until its by-product leaves, or until a further step uses it up, which is assumed to take a second. Only the time that a site spends unreacted is counted, so a rate can exceed that step's. A layer's group that leaves as a molecule counts as lost only once it's in the gas. The rate includes the wait for a molecule, so it can't exceed the collisions, and methods that all reach that limit may still differ on the barrier. Tunnelling, other conformers and a weakly bound molecule's free gliding are left out, so the spread isn't the whole error. These are single steps on an ideal face, and not rates of growth.", "celsius": [150, 250, 350], "pressures_Pa": {"precursor": 10, "inhibitor": 100, "co-reactant": 100}}, "surfaces": {"H-terminated Si": {"is": "Si(100)-(2×1), with one H on each dimer atom", "note": "This is the flat monohydride, whereas a wafer that was last cleaned in HF is rougher and richer in H.", "slab's_band_edges_from_the_vacuum_eV": {"r²SCAN+rVV10": {"highest_filled": -5.24, "lowest_empty": -3.56}, "HSE06-D3(BJ)": {"highest_filled": -5.49, "lowest_empty": -3.37}}}, "SiO₂": {"is": "amorphous SiO₂ with 4.1 OH per nm²", "note": "This is one patch of 1.5 nm² of one glass, whose sites differ from each other and from other patches'. It has strained small rings, and hollows about 5 Å deep.", "slab's_band_edges_from_the_vacuum_eV": {"r²SCAN+rVV10": {"highest_filled": -8.15, "lowest_empty": -1.93}, "HSE06-D3(BJ)": {"highest_filled": -9.09, "lowest_empty": -1.75}}}}, "precursor_on_the_clean_surfaces": {"H-terminated Si": {"cell": "1.18 nm², 80 atoms before the gas, 2×2 k-points and 510 eV", "whole_molecule": {"held_by": "no bond or hydrogen bond, going by distances", "shortest_distances_Å": {"its Ni to the face's H": 3.28}, "binding_energy_eV": {"r²SCAN+rVV10": -0.49, "rev-vdW-DF2": -0.48, "optB88-vdW": -0.65, "HSE06-D3(BJ)": -0.6, "spread": "0.17 eV (35%)"}, "vibrations": "calculated", "desorption": {"log10_prefactor_per_second_at_250_C": 16.1, "log10_rate_constant_per_second": {"r²SCAN+rVV10": [11.4, 12.3, 12.9], "rev-vdW-DF2": [11.6, 12.5, 13.0], "optB88-vdW": [9.6, 10.9, 11.7], "HSE06-D3(BJ)": [10.2, 11.3, 12.1], "spread": [2.0, 1.6, 1.3]}}}, "fastest_reaction_by_r²SCAN+rVV10_at_250_C": {"equation": "Si–H* + NiCp₂ → Si–Ni(C₅H₅)* + CpH", "doubts": ["Some of these results are doubtful; see the notes after them."], "sort": "exchange of its C₅H₅ with the face's Si–H", "lengths_at_its_top_Å": {"Si–H, parting": 2.47, "H–C, forming": 1.54, "Ni–Si, forming": 2.26}, "barrier_eV": {"r²SCAN+rVV10": 0.78, "rev-vdW-DF2": 0.71, "optB88-vdW": 0.68, "HSE06-D3(BJ)": 1.2, "spread": "0.52 eV (67%)"}, "top_eV": {"r²SCAN+rVV10": 0.29, "rev-vdW-DF2": 0.23, "optB88-vdW": 0.04, "HSE06-D3(BJ)": 0.6, "spread": "0.56 eV (193%)"}, "reaction_energy_with_the_by_product_in_the_gas_eV": {"r²SCAN+rVV10": -0.03, "rev-vdW-DF2": -0.45, "optB88-vdW": -0.42, "HSE06-D3(BJ)": 0.3, "spread": "0.75 eV"}, "desorption_barrier_of_the_by_product_eV": "The products lie under 0.1 eV higher apart than where the path ended, which may be a strained state.", "vibrations": "calculated", "log10_prefactor_per_second_at_250_C": 11.3, "notes_on_the_results": {"doubts": ["The total spin changes on its way, and that crossing wasn't calculated."]}}, "log10_rate_of_the_fastest_reaction_per_site_per_second": {"r²SCAN+rVV10": [-5.2, -4.4, -3.8], "rev-vdW-DF2": [-4.6, -3.9, -3.3], "optB88-vdW": [-2.2, -1.9, -1.7], "HSE06-D3(BJ)": [-9.0, -7.4, -6.3], "spread": [6.8, 5.5, 4.6]}, "other_reactions": [{"equation": "NiCp₂ → NiC₁₀H₁₀*, with new covalent bonds", "doubts": ["Some of these results are doubtful; see the notes after them."], "r²SCAN+rVV10": {"top_eV": 1.26, "reaction_energy_eV": -0.82}, "notes_on_the_results": {"doubts": ["The total spin changes on its way, and that crossing wasn't calculated."]}}]}, "SiO₂": {"cell": "1.45 nm², 101 atoms before the gas, 1×1 k-points and 540 eV", "whole_molecule": {"held_by": "no bond or hydrogen bond, going by distances", "shortest_distances_Å": {"its C to the face's H": 2.17}, "bader_charge_of_the_bound_molecule_e": 0.06, "binding_energy_eV": {"r²SCAN+rVV10": -0.85, "rev-vdW-DF2": -0.77, "optB88-vdW": -1.04, "HSE06-D3(BJ)": -0.94, "ωB97M-V": -0.88, "spread": "0.27 eV (32%)"}, "vibrations": "calculated", "desorption": {"log10_prefactor_per_second_at_250_C": 16.3, "log10_rate_constant_per_second": {"r²SCAN+rVV10": [7.5, 9.2, 10.3], "rev-vdW-DF2": [8.5, 10.0, 11.0], "optB88-vdW": [5.3, 7.4, 8.8], "HSE06-D3(BJ)": [6.5, 8.4, 9.7], "ωB97M-V": [7.2, 8.9, 10.1], "spread": [3.2, 2.6, 2.2]}}}, "fastest_reaction_by_r²SCAN+rVV10_at_250_C": {"equation": "O–H* + NiCp₂ → O–Ni(C₅H₅)* + CpH", "sort": "exchange of its C₅H₅ with the face's O–H", "lengths_at_its_top_Å": {"O–H, parting": 1.32, "H–C, forming": 1.31, "Ni–O, forming": 1.97}, "barrier_eV": {"r²SCAN+rVV10": 1.06, "rev-vdW-DF2": 1.05, "optB88-vdW": 1.04, "HSE06-D3(BJ)": 1.08, "spread": "0.04 eV (4%)"}, "top_eV": {"r²SCAN+rVV10": 0.21, "rev-vdW-DF2": 0.28, "optB88-vdW": 0.0, "HSE06-D3(BJ)": 0.14, "spread": "0.28 eV (133%)"}, "reaction_energy_with_the_by_product_in_the_gas_eV": {"r²SCAN+rVV10": 0.47, "rev-vdW-DF2": 0.4, "optB88-vdW": 0.2, "HSE06-D3(BJ)": 0.28, "spread": "0.27 eV (57%)"}, "the_same_with_the_product_settled_to_a_lower_form_which_the_rates_do_not_use_eV": {"r²SCAN+rVV10": 0.27, "rev-vdW-DF2": 0.2, "optB88-vdW": -0.03, "HSE06-D3(BJ)": 0.05, "spread": "0.30 eV (111%)"}, "desorption_barrier_of_the_by_product_eV": {"r²SCAN+rVV10": 0.8, "rev-vdW-DF2": 0.71, "optB88-vdW": 0.88, "HSE06-D3(BJ)": 0.71, "spread": "0.17 eV (21%)"}, "vibrations": "calculated", "log10_prefactor_per_second_at_250_C": 12.4}, "log10_rate_of_the_fastest_reaction_per_site_per_second": {"r²SCAN+rVV10": [-2.0, -1.5, -1.3], "rev-vdW-DF2": [-2.8, -2.2, -1.8], "optB88-vdW": [0.6, 0.5, 0.5], "HSE06-D3(BJ)": [-1.1, -0.9, -0.7], "spread": [3.4, 2.7, 2.3]}}}, "inhibitor_on_the_clean_surfaces": {"H-terminated Si": {"cell": "1.18 nm², 80 atoms before the gas, 2×2 k-points and 510 eV", "whole_molecule": {"held_by": "no bond or hydrogen bond, going by distances", "shortest_distances_Å": {"its N to the face's H": 2.29}, "binding_energy_eV": {"r²SCAN+rVV10": -0.45, "rev-vdW-DF2": -0.45, "optB88-vdW": -0.61, "HSE06-D3(BJ)": -0.55, "ωB97M-V": -0.53, "spread": "0.16 eV (36%)"}, "vibrations": "calculated", "desorption": {"log10_rate_constant_per_second": {"r²SCAN+rVV10": [12.8, "at once", "at once"], "rev-vdW-DF2": [12.8, "at once", "at once"], "optB88-vdW": [10.9, 12.0, 12.8], "HSE06-D3(BJ)": [11.6, 12.6, "at once"], "ωB97M-V": [11.9, 12.8, "at once"], "spread": [1.9, null, null]}}}, "fastest_reaction_by_r²SCAN+rVV10_at_250_C": {"equation": "Si–H* + SiMe₃(NMe₂) → Si–SiMe₃* + HNMe₂", "sort": "exchange of its NMe₂ with the face's Si–H", "lengths_at_its_top_Å": {"Si–H, parting": 2.41, "H–N, forming": 1.02, "Si–Si, forming": 2.81}, "barrier_eV": {"r²SCAN+rVV10": 1.22, "rev-vdW-DF2": 1.15, "optB88-vdW": 1.23, "HSE06-D3(BJ)": 1.08, "ωB97M-V": 1.31, "spread": "0.23 eV (19%)"}, "top_eV": {"r²SCAN+rVV10": 0.77, "rev-vdW-DF2": 0.7, "optB88-vdW": 0.62, "HSE06-D3(BJ)": 0.53, "ωB97M-V": 0.78, "spread": "0.25 eV (32%)"}, "reaction_energy_with_the_by_product_in_the_gas_eV": {"r²SCAN+rVV10": 0.11, "rev-vdW-DF2": 0.04, "optB88-vdW": 0.01, "HSE06-D3(BJ)": -0.16, "ωB97M-V": 0.1, "spread": "0.27 eV (245%)"}, "desorption_barrier_of_the_by_product_eV": {"r²SCAN+rVV10": 0.29, "rev-vdW-DF2": 0.29, "optB88-vdW": 0.38, "HSE06-D3(BJ)": 0.33, "ωB97M-V": 0.33, "spread": "0.09 eV (31%)"}, "vibrations": "calculated", "log10_prefactor_per_second_at_250_C": 11.1}, "log10_rate_of_the_fastest_reaction_per_site_per_second": {"r²SCAN+rVV10": [-12.6, -10.4, -8.8], "rev-vdW-DF2": [-11.7, -9.6, -8.2], "optB88-vdW": [-10.9, -8.9, -7.6], "HSE06-D3(BJ)": [-9.7, -8.0, -6.9], "ωB97M-V": [-12.7, -10.4, -8.9], "spread": [3.0, 2.4, 2.0]}, "other_reactions": [{"equation": "Si–H* + SiMe₃(NMe₂) → Si–NMe₂* + SiHMe₃", "r²SCAN+rVV10": {"top_eV": 0.92, "reaction_energy_with_the_by_product_in_the_gas_eV": -0.03}}, {"equation": "SiMe₃(NMe₂) → SiMe₃* + NMe₂*, opening one of the face's Si–Si bonds", "r²SCAN+rVV10": {"top_eV": 1.59, "reaction_energy_eV": 0.04}}]}, "SiO₂": {"cell": "1.45 nm², 101 atoms before the gas, 1×1 k-points and 540 eV", "whole_molecule": {"held_by": "1 hydrogen bond between its N and the face's H", "shortest_distances_Å": {"its N to the face's H": 1.61}, "its_most_stretched_bond": "Si–N, by 3%", "bader_charge_of_the_bound_molecule_e": 0.12, "binding_energy_eV": {"r²SCAN+rVV10": -1.08, "rev-vdW-DF2": -1.06, "optB88-vdW": -1.3, "HSE06-D3(BJ)": -1.18, "ωB97M-V": -1.06, "spread": "0.24 eV (22%)"}, "vibrations": "calculated", "desorption": {"log10_prefactor_per_second_at_250_C": 18.4, "log10_rate_constant_per_second": {"r²SCAN+rVV10": [6.5, 8.8, 10.3], "rev-vdW-DF2": [6.8, 9.0, 10.5], "optB88-vdW": [4.0, 6.7, 8.6], "HSE06-D3(BJ)": [5.4, 7.9, 9.6], "ωB97M-V": [6.9, 9.1, 10.6], "spread": [2.9, 2.4, 2.0]}}}, "fastest_reaction_by_r²SCAN+rVV10_at_250_C": {"equation": "O–H* + SiMe₃(NMe₂) → O–SiMe₃* + HNMe₂", "doubts": ["Some of these results are doubtful; see the notes after them."], "sort": "exchange of its NMe₂ with the face's O–H", "lengths_at_its_top_Å": {"O–H, parting": 2.16, "H–N, forming": 1.02, "Si–O, forming": 1.93}, "barrier_eV": {"r²SCAN+rVV10": 0.45, "rev-vdW-DF2": 0.48, "optB88-vdW": 0.43, "HSE06-D3(BJ)": 0.54, "ωB97M-V": 0.38, "spread": "0.16 eV (36%)"}, "top_eV": {"r²SCAN+rVV10": -0.64, "rev-vdW-DF2": -0.59, "optB88-vdW": -0.87, "HSE06-D3(BJ)": -0.64, "ωB97M-V": -0.68, "spread": "0.28 eV (44%)"}, "reaction_energy_with_the_by_product_in_the_gas_eV": {"r²SCAN+rVV10": -0.99, "rev-vdW-DF2": -0.92, "optB88-vdW": -1.02, "HSE06-D3(BJ)": -1.01, "ωB97M-V": -1.0, "spread": "0.10 eV (10%)"}, "desorption_barrier_of_the_by_product_eV": {"r²SCAN+rVV10": 0.51, "rev-vdW-DF2": 0.47, "optB88-vdW": 0.66, "HSE06-D3(BJ)": 0.54, "ωB97M-V": 0.54, "spread": "0.19 eV (37%)"}, "vibrations": "calculated", "log10_prefactor_per_second_at_250_C": 12.1, "notes_on_the_results": {"doubts": ["An approximate top stands in for its transition state, so its rate is rough.", "Its top is a saddle that a separate search of ours found, and wasn't converged again here."]}}, "log10_rate_of_the_fastest_reaction_per_site_per_second": {"r²SCAN+rVV10": [4.4, 3.3, 2.6], "rev-vdW-DF2": [3.8, 2.8, 2.2], "optB88-vdW": [5.2, 5.1, 4.4], "HSE06-D3(BJ)": [4.1, 3.3, 2.6], "ωB97M-V": [4.8, 3.7, 2.9], "spread": [1.4, 2.3, 2.2]}}}, "inhibitor_layers": {"H-terminated Si": {"no_layer": "No layer was built, since by r²SCAN+rVV10 the whole molecule leaves within a second even at 100 °C, and no reaction that was found would leave a lasting product within an hour at 1 kPa and up to 400 °C."}, "SiO₂": {"form": "a layer of SiC₃H₉ from SiMe₃(NMe₂), held by Si–O bonds, in place of some of the face's H (SiMe₃(NMe₂) + H* → SiC₃H₉* + C₂H₇N)", "molecules_in_the_cell": 4, "molecules_per_nm2": 2.8, "height_Å": 3.1, "bonds_to_the_face": {"Si–O": {"for_each_molecule": 1.0, "mean_Å": 1.67}}, "share_of_the_face_hidden_from_above": 0.79, "widest_opening_from_above_Å": 3.2, "widest_opening_with_one_missing_Å": 5.1, "face's_protons_left_in_the_cell": {"O–H": 2}, "energy_of_adding_the_first_eV": {"r²SCAN+rVV10": -1.06, "rev-vdW-DF2": -0.97, "optB88-vdW": -1.11, "HSE06-D3(BJ)": -1.12, "ωB97M-V": -1.06, "spread": "0.15 eV (14%)"}, "loss_by_heat": {"equation": "C₃H₉OSi* + H* → C₃H₁₀OSi", "doubts": ["Some of these results are doubtful; see the notes after them."], "top_eV": {"r²SCAN+rVV10": 1.49, "rev-vdW-DF2": 1.39, "optB88-vdW": 1.46, "HSE06-D3(BJ)": 1.59, "ωB97M-V": 1.52, "spread": "0.20 eV (13%)"}, "reaction_energy_with_the_by_product_in_the_gas_eV": {"r²SCAN+rVV10": 2.16, "rev-vdW-DF2": 1.95, "optB88-vdW": 2.21, "HSE06-D3(BJ)": 2.31, "ωB97M-V": 2.17, "spread": "0.36 eV (17%)"}, "vibrations": "calculated and estimated", "log10_rate_per_molecule_per_second": {"r²SCAN+rVV10": [-5.6, -1.4, 1.1], "rev-vdW-DF2": [-3.7, -0.4, 1.9], "optB88-vdW": [-6.0, -1.5, 1.2], "HSE06-D3(BJ)": [-7.2, -2.5, 0.2], "ωB97M-V": [-5.7, -1.7, 0.8], "spread": [3.5, 2.1, 1.7]}, "notes_on_the_results": {"doubts": ["Its top has no imaginary vibration among the atoms that were moved, so it's very flat, or needs more of the face to move.", "A path with a saddle 0.28 eV lower was passed over, for its poorer product or its other stages.", "The step C₃H₉OSi* + H* → C₃H₁₀OSi uses up a cell's 2 remaining acidic H, so by itself it can take at most 2 of its 4 molecules, and only thins the layer.", "The layer is crowded, in that its weakest molecule gains 0.4 eV less than a lone one in r²SCAN+rVV10. Any one molecule's loss can relieve that, so a fast loss may only thin the layer."]}}, "loss_by_H₂": {"equation": "C₃H₉Si* + H₂ → C₃H₁₀Si + H*", "doubts": ["Some of these results are doubtful; see the notes after them."], "top_eV": {"r²SCAN+rVV10": 2.46, "rev-vdW-DF2": 2.38, "optB88-vdW": 2.44, "HSE06-D3(BJ)": 2.45, "ωB97M-V": 2.59, "spread": "0.21 eV (9%)"}, "reaction_energy_with_the_by_product_in_the_gas_eV": {"rev-vdW-DF2": 1.13, "optB88-vdW": 1.4, "HSE06-D3(BJ)": 1.21, "ωB97M-V": 1.29}, "vibrations": "calculated", "log10_rate_per_molecule_per_second": {"rev-vdW-DF2": [-24.9, -19.4, -15.7], "optB88-vdW": [-25.6, -20.0, -16.1], "HSE06-D3(BJ)": [-25.7, -16.2], "ωB97M-V": [-27.4, -21.4, -17.4]}, "notes_on_the_results": {"doubts": ["The layer is crowded, in that its weakest molecule gains 0.4 eV less than a lone one in r²SCAN+rVV10. Any one molecule's loss can relieve that, so a fast loss may only thin the layer."]}}}}, "precursor_on_a_full_layer": {"SiO₂": {"note": "These take the layer as given, though r²SCAN+rVV10 doesn't show it to stay at 350 °C.", "cell": "1.45 nm², with 149 atoms in the slab and its layer, 1×1 k-points and a cutoff of 540 eV", "whole_molecule": {"held_by": "no bond or hydrogen bond, going by distances", "shortest_distances_Å": {"its H to the face's O": 2.51}, "height_of_its_Ni_above_the_undisturbed_layer's_highest_heavy_atom_Å": 1.6, "bader_charge_of_the_bound_molecule_e": 0.01, "binding_energy_eV": {"r²SCAN+rVV10": -0.55, "rev-vdW-DF2": -0.48, "optB88-vdW": -0.75, "HSE06-D3(BJ)": -0.58, "spread": "0.27 eV (49%)"}, "vibrations": "estimated", "desorption": {"log10_prefactor_per_second_at_250_C": 16.2, "log10_rate_constant_per_second": {"r²SCAN+rVV10": [11.0, 12.0, 12.7], "rev-vdW-DF2": [11.8, 12.7, "at once"], "optB88-vdW": [8.6, 10.1, 11.1], "HSE06-D3(BJ)": [10.6, 11.7, 12.4], "spread": [3.2, 2.6, null]}}}, "fastest_reaction_by_r²SCAN+rVV10_at_250_C": {"equation": "O–H* + NiCp₂ → O–Ni(C₅H₅)* + CpH", "sort": "exchange of its C₅H₅ with the face's O–H", "lengths_at_its_top_Å": {"O–H, parting": 1.25, "H–C, forming": 1.39, "Ni–O, forming": 2.09}, "barrier_eV": {"r²SCAN+rVV10": 2.77, "rev-vdW-DF2": 2.94, "optB88-vdW": 2.76, "HSE06-D3(BJ)": 2.86, "spread": "0.18 eV (6%)"}, "top_eV": {"r²SCAN+rVV10": 2.22, "rev-vdW-DF2": 2.46, "optB88-vdW": 2.02, "HSE06-D3(BJ)": 2.27, "spread": "0.44 eV (20%)"}, "reaction_energy_with_the_by_product_in_the_gas_eV": {"r²SCAN+rVV10": 1.16, "rev-vdW-DF2": 1.26, "optB88-vdW": 0.97, "HSE06-D3(BJ)": 1.09, "spread": "0.29 eV (25%)"}, "desorption_barrier_of_the_by_product_eV": "The products lie under 0.1 eV higher apart than where the path ended, which may be a strained state.", "vibrations": "estimated", "log10_prefactor_per_second_at_250_C": 10.3}, "log10_rate_of_the_fastest_reaction_per_site_per_second": {"r²SCAN+rVV10": [-27.9, -23.0, -19.5], "rev-vdW-DF2": [-30.8, -25.3, -21.5], "optB88-vdW": [-25.5, -21.0, -17.9], "HSE06-D3(BJ)": [-28.6, -23.5, -20.0], "spread": [5.3, 4.3, 3.6]}, "other_reactions": [{"equation": "O–[C₃H₉Si]* + NiCp₂ → O–Ni(C₅H₅)* + [C₃H₉Si]C₅H₅, where the inhibitor's group is in square brackets", "r²SCAN+rVV10": {"top_eV": 2.73, "reaction_energy_with_the_by_product_in_the_gas_eV": 1.83}}]}}, "precursor_on_a_layer_with_one_molecule_missing": {"SiO₂": {"note": "These take the layer as given, though r²SCAN+rVV10 doesn't show it to stay at 350 °C.", "cell": "1.45 nm², with 137 atoms in the slab and its layer, 1×1 k-points and a cutoff of 540 eV", "whole_molecule": {"held_by": "no bond or hydrogen bond, going by distances", "shortest_distances_Å": {"its C to an inhibitor's H": 2.62}, "height_of_its_Ni_above_the_undisturbed_layer's_highest_heavy_atom_Å": 1.0, "bader_charge_of_the_bound_molecule_e": 0.02, "binding_energy_eV": {"r²SCAN+rVV10": -0.69, "rev-vdW-DF2": -0.63, "optB88-vdW": -0.9, "HSE06-D3(BJ)": -0.76, "ωB97M-V": -0.77, "spread": "0.27 eV (39%)"}, "vibrations": "estimated", "desorption": {"log10_prefactor_per_second_at_250_C": 16.2, "log10_rate_constant_per_second": {"r²SCAN+rVV10": [9.4, 10.7, 11.6], "rev-vdW-DF2": [10.0, 11.2, 12.0], "optB88-vdW": [6.8, 8.6, 9.8], "HSE06-D3(BJ)": [8.5, 10.0, 11.0], "ωB97M-V": [8.4, 9.9, 10.9], "spread": [3.2, 2.6, 2.2]}}}, "fastest_reaction_by_r²SCAN+rVV10_at_250_C": {"equation": "O–H* + NiCp₂ → O–Ni(C₅H₅)* + CpH", "sort": "exchange of its C₅H₅ with the face's O–H", "lengths_at_its_top_Å": {"O–H, parting": 1.35, "H–C, forming": 1.31, "Ni–O, forming": 2.03}, "barrier_eV": {"r²SCAN+rVV10": 1.25, "rev-vdW-DF2": 1.4, "optB88-vdW": 1.29, "HSE06-D3(BJ)": 1.44, "ωB97M-V": 1.35, "spread": "0.19 eV (15%)"}, "top_eV": {"r²SCAN+rVV10": 0.57, "rev-vdW-DF2": 0.77, "optB88-vdW": 0.38, "HSE06-D3(BJ)": 0.68, "ωB97M-V": 0.58, "spread": "0.39 eV (68%)"}, "reaction_energy_with_the_by_product_in_the_gas_eV": {"r²SCAN+rVV10": 0.69, "rev-vdW-DF2": 0.74, "optB88-vdW": 0.48, "HSE06-D3(BJ)": 0.63, "ωB97M-V": 0.5, "spread": "0.26 eV (38%)"}, "desorption_barrier_of_the_by_product_eV": {"r²SCAN+rVV10": 0.94, "rev-vdW-DF2": 1.05, "optB88-vdW": 1.2, "HSE06-D3(BJ)": 0.4, "ωB97M-V": 0.53, "spread": "0.80 eV (85%)"}, "vibrations": "calculated and estimated", "log10_prefactor_per_second_at_250_C": 11.7}, "log10_rate_of_the_fastest_reaction_per_site_per_second": {"r²SCAN+rVV10": [-6.9, -5.7, -4.8], "rev-vdW-DF2": [-9.3, -7.6, -6.4], "optB88-vdW": [-4.7, -3.9, -3.3], "HSE06-D3(BJ)": [-8.3, -6.8, -5.8], "ωB97M-V": [-7.0, -5.8, -4.9], "spread": [4.6, 3.7, 3.1]}, "other_reactions": [{"equation": "O–[C₃H₉Si]* + NiCp₂ → O–Ni(C₅H₅)* + [C₃H₉Si]C₅H₅, where the inhibitor's group is in square brackets", "doubts": ["Its way in between the inhibitors wasn't followed all the way from the gas, and may have a higher point.", "Some of these results are doubtful; see the notes after them."], "r²SCAN+rVV10": {"top_eV": 2.71, "reaction_energy_with_the_by_product_in_the_gas_eV": 1.85}, "notes_on_the_results": {"doubts": ["Its saddle wasn't followed down to the reactants and the products.", "Other bonds changed too, or an inhibitor was pushed up, and the energies include that."]}}]}}, "comparison": {"about": "These are calculated steps on ideal slabs, and no forecast of whether or where a film grows, even where the methods agree. A rule that we built on such steps called 22 of 50 published cases of selective deposition rightly (44%), where always saying “no selectivity” gets 25. What follows comes from the same states as the rates above. The precursor's uptake is how often an empty site gains it for at least a second. Where the bound molecule stays that long, every collision is assumed to count, less any that a calculated saddle before that state turns back. Otherwise it's the collisions times the chance of its likeliest reaction that leaves its central atom there. It has a range where a product can fall back or carry that atom off, or where the whole molecule, if it ignored its neighbours, would fill most sites but leaves within a second, as the further step that uses that state up takes a second or no time. Where r²SCAN+rVV10 has a by-product leave within that second, its calculated exit is the further step, and gives no range. By our own criterion the inhibitor stays where a lone molecule takes the layer's form within 100 s at 100 Pa, and then can't return to the gas within a second. A form that loses an H to a metal, or an acidic one to a bare metallic nitride's N or a metal's adsorbed O (whose hop to the metal is assumed), stays instead unless it's over 0.2 eV uphill in free energy, with that H adsorbed or gone as H₂ at 0.1 Pa, and always where we lack the H's energy. The layer is then taken to be complete, unless heat removes one of its molecules, or takes one over the top of a scission on a metal (other than a β hydrogen's), within a second, which may only thin it, and the precursor then has no rate. Nor has it where a form that wouldn't last crosses such a top, or loses one of two fragments other than H, sooner than it returns to the gas. Otherwise, where no form stays the surface is taken to be clean, though a few molecules may still break there, and where only another form does, whose layer wasn't calculated, the precursor has no rate. A layer is full by our own cut-off on what a further molecule gains, and a missing molecule's site is as it was before the inhibitor came. Further bonds, cross-links and reactions of a molecule's leftover ligands are left out, and only a few sorts of loss were searched. A form that has given off a by-product is assumed not to return, though on a hydroxylated oxide it might, by taking a neighbouring OH's proton.", "the_inhibitor's_fate": {"H-terminated Si": {"r²SCAN+rVV10": ["reacts too slowly to stay", "reacts too slowly to stay", "reacts too slowly to stay"], "rev-vdW-DF2": ["reacts too slowly to stay", "reacts too slowly to stay", "reacts too slowly to stay"], "optB88-vdW": ["reacts too slowly to stay", "reacts too slowly to stay", "reacts too slowly to stay"], "HSE06-D3(BJ)": ["reacts too slowly to stay", "reacts too slowly to stay", "reacts too slowly to stay"], "ωB97M-V": ["reacts too slowly to stay", "reacts too slowly to stay", "reacts too slowly to stay"]}, "SiO₂": {"r²SCAN+rVV10": ["stays", "stays", "is thinned by heat"], "rev-vdW-DF2": ["stays", "stays", "is thinned by heat"], "optB88-vdW": ["stays", "stays", "is thinned by heat"], "HSE06-D3(BJ)": ["stays", "stays", "is thinned by heat"], "ωB97M-V": ["stays", "stays", "is thinned by heat"]}}, "log10_of_the_precursor's_uptake_on_H-terminated Si_over_that_on_SiO₂": {"without the inhibitor": {"r²SCAN+rVV10": [-3.3, -2.8, -2.5], "rev-vdW-DF2": [-1.8, -1.6, -1.5], "optB88-vdW": [-2.8, -2.5, -2.2], "HSE06-D3(BJ)": [-7.9, -6.5, -5.6], "spread": [6.1, 4.9, 4.1]}}, "at_250_C": {"the inhibitor": "By r²SCAN+rVV10, on H-terminated Si the inhibitor reacts too slowly to stay, and on SiO₂ it stays. On SiO₂ the inhibitor's own barrier is rough, as its top is no saddle. On SiO₂ heat removes a better-held molecule of the layer in very roughly 10^1 s (C₃H₉OSi* + H* → C₃H₁₀OSi, +2.2 eV), but that uses up the acidic H, and so only thins it. What that leaves can differ from the calculated gap. On SiO₂ one more molecule would still lower the free energy, by about 0.5 eV. On SiO₂ our full layer is denser than most measured trimethylsilyl layers on silica, so a real one may block far less.", "without the inhibitor": "By r²SCAN+rVV10, on H-terminated Si the precursor is taken up by reacting (Si–H* + NiCp₂ → Si–Ni(C₅H₅)* + CpH), at about 10^-4 s⁻¹. On SiO₂ the precursor is taken up by reacting (O–H* + NiCp₂ → O–Ni(C₅H₅)* + CpH), at about 10^-2 s⁻¹. Its calculated uptake is at least tenfold faster on SiO₂ by all 4 methods."}}}